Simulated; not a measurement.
{"formula": "GdV0.75Cr0.25O3", "space_group": "Pnma", "property": "random alloy", "of": {"alloy": "GdV1-xCrxO3", "x": 0.25}, "method": {"name": "r²SCAN+U (U = 1 eV on V and 1 eV on Cr) on a special quasirandom cell of 80 atoms, at 0 K and without the entropy of mixing; the gap is HSE06's without spin–orbit coupling, from that cell's highest filled level to its lowest empty one", "program": "The DFT code, and icet 4.0 for the arrangement", "known_error": "In our tests on 44 magnetic insulators of 3d metals, HSE06 missed the measured gap, mostly an edge of absorption, by 0.7 eV on average, and was usually too wide."}, "notes": ["The gap is that of one small arrangement, whose outermost levels may lie on a few atoms, so it can differ in a larger cell.", "In our tests two codes' mixing energies differed by up to 1.3 meV per atom, which here would be 0.03 eV in the interaction parameter.", "r²SCAN+U can choose the wrong magnetic order for an end member, or give one to a crystal that really has none.", "The cell holds only 4 Cr atoms, so it is a rough stand-in for a random alloy.", "The distances are means over each shared site's 6 nearest atoms.", "The formation energy is relative to ferromagnetic hcp Gd, V's fitted energy, Cr's fitted energy and O₂'s fitted energy."], "values": {"band_gap_eV": 2.43, "mixing_energy_meV_per_atom": 1.4, "interaction_parameter_eV_per_shared_site": 0.038, "formation_energy_eV_per_atom": -3.216, "net_spin_moment_μB_per_atom": 0.95, "mean_sizes_of_spin_moments_in_atomic_spheres_μB": {"Gd": 6.84, "V": 1.51, "Cr": 2.43}, "density_g_per_cm3": 7.44, "volume_Å3_per_atom": 11.45, "volume_above_vegards_law_percent": 0.0, "mean_nearest_neighbour_distances_Å": {"V–O": 2.02, "Cr–O": 2.0}}, "structure": {"cell": {"a": 5.668, "b": 7.592, "c": 5.324}, "sites": [["Gd", "4c", 0.0663, 0.25, 0.4824], [{"V": 0.75, "Cr": 0.25}, "4a", 0, 0, 0], ["O", "4c", 0.4642, 0.25, 0.6035], ["O", "8d", 0.194, 0.5526, 0.6981]], "relaxed_in": "r²SCAN+U", "starting_structure": "one between the relaxed GdVO3 and GdCrO3, both begun in the structure of GdVO3, which is a calculated one from the Materials Project"}, "ground_state": {"method": "r²SCAN+U", "program": "dft", "energy_above_hull_meV_per_atom": 3}, "notes_on_the_results": {"notes": ["The cell's spins were started in the ferrimagnetic order that was found for GdVO3, with its ions' orbitals filled as in the end members. Another cell, which was started in GdCrO3's order, gave a mixing energy of 3.9 meV per atom, at x = 0.25. No other start was tried, so a lower state may exist, and a real alloy's spins may be disordered. The mixing energy is taken from each end member's own lowest state, which for GdCrO3 is antiferromagnetic.", "Of its spins, 12 of the 12 on V and 4 of the 4 on Cr ended against the net moment, and none had turned over.", "The structure is the supercell's average, in GdVO3's symmetry, and the atoms lie up to 0.05 Å from its sites. A learned potential took the relaxation's first steps, and DFT finished it."]}, "run_times": {"this_property": ["r²SCAN+U single point, 12 runs (20 atoms, spin-polarised): from 8 s (24 k-points, light settings) to 2.1 min (180 k-points) on 4 vCPUs, summing to 13 min.", "r²SCAN+U single point, 33 runs (spin-polarised, light settings): from 15 s to 1.8 min (both of those: 20 atoms, 90 k-points) on 16 vCPUs, summing to 22 min.", "r²SCAN+U search for the lowest filling of the orbitals, 2 runs (20 atoms, 18 k-points, spin-polarised, light settings): 48 s to 13 min each on 4 vCPUs (Intel Xeon).", "r²SCAN+U relaxation, 2 runs (20 atoms, spin-polarised): 80 s (36 k-points, 9 steps) and 5.1 min (180 k-points, 5 steps) on 4 vCPUs (Intel Xeon).", "r²SCAN+U relaxation (20 atoms, 90 k-points, spin-polarised, 4 steps): 23 s on 16 vCPUs (AMD EPYC).", "r²SCAN+U single point with band energies (20 atoms, 180 k-points, bands at 117 k-points, spin-polarised): 4 s on one H100 GPU.", "r²SCAN+U single point with band energies (20 atoms, 180 k-points, bands at 42 k-points, spin-polarised): 88 s on 4 vCPUs (Intel Xeon Platinum 8488C).", "The learned potential PET-OMat, first guess at the structure, which DFT may not use (20 atoms): 9 s on 4 vCPUs (AMD EPYC).", "r²SCAN+U single point, 22 runs (20 atoms, spin-polarised): from 13 s to 30 s (both of those: 36 k-points, light settings) on 4 vCPUs (AMD EPYC), summing to 8.7 min.", "r²SCAN+U single point, 22 runs (spin-polarised): from 8 s (20 atoms, 36 k-points, light settings) to 30 min (80 atoms, 48 k-points) on 16 vCPUs, summing to 43 min.", "r²SCAN+U relaxation, 5 runs (spin-polarised): from 19 s (20 atoms, 36 k-points, 5 steps) to 21 min (80 atoms, 3×3×3 k-mesh, 7 steps) on 16 vCPUs, summing to 36 min.", "r²SCAN+U single point with band energies, 7 runs (spin-polarised): from 46 s (20 atoms, 200 k-points, bands at 15 k-points) to 12 min (80 atoms, 48 k-points, bands at 60 k-points) on 16 vCPUs (AMD EPYC), summing to 43 min.", "The learned potential PET-OMat, relaxations of the shaken end members, with the choice of their supercell, 2 runs (80 atoms): 34 s each on 4 vCPUs (AMD EPYC).", "icet and the learned potential PET-OMat, search for a special quasirandom structure, and its relaxation to start DFT from, 2 runs (80 atoms): 41 to 42 s each on 4 vCPUs (AMD EPYC).", "HSE06 single point with band energies (80 atoms, 8 k-points, bands at 2 k-points, spin-polarised): 14 min on 32 vCPUs (Intel Xeon).", "Together these used 49 vCPU-hours and 4 s of an H100.", "Its runs, timed or not, include those on its pure end members."]}}